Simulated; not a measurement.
{"formula": "InV2O6", "space_group": "C2", "property": "refractive index and optical absorption", "method": {"name": "r²SCAN+U by independent particles, moved to HSE06's gap, without excitons, local fields, phonons or spin–orbit coupling", "program": "dft", "known_error": "We have no test on magnets, and in our tests on 54 other crystals with direct gaps over 1.2 eV, it missed the refractive index measured below the gap by 3% on average."}, "notes": ["Spin–orbit coupling, which is left out, may change the gap and this spectrum.", "HSE06 can hold up moments and open a false gap in a compound that is really a metal, as many with one d electron or a mixed valence are.", "The onsets share the error of HSE06's gap. In our tests on seven magnetic oxides of Ti or V, HSE06's gap was 0.9 to 2.2 eV wider than the measured one.", "Coordinates of k are in the reciprocal axes of the conventional cell.", "The remaining notes are on the crystal's structure and ground state.", "r²SCAN+U can choose the wrong magnetic order, or give one to a crystal that really has none.", "A U can give moments to a compound with one d electron that really has none, as it does the metal SrVO₃, and VO₂, whose ions really pair.", "With a U, an order of the d orbitals can distort a crystal far more than it really does."], "caution": "Some of these results are doubtful; see the notes after them.", "values": {"refractive_index_at_long_wavelengths": 2.52, "electronic_permittivity": 6.36, "refractive_index_at_589_nm": 3.01, "refractive_index_at_589_nm_by_polarisation": {"at 23° from c": 2.64, "at 24° from a": 3.09, "along b": 3.27}, "birefringence_at_long_wavelengths": 0.349, "birefringence_at_589_nm": 0.636, "abbe_number": null, "onset_of_direct_absorption_at_1_per_μm_eV": 1.99, "onset_above_band_gap_eV": 0.02, "onset_of_direct_absorption_at_10_per_μm_eV": 2.24, "direct_absorption_at_589_nm_per_μm": 4.6, "efficiency_of_an_ideal_solar_cell_0.5_μm_thick_by_direct_absorption_percent": 22.1}, "structure": {"cell": {"a": 4.894, "b": 8.614, "c": 4.609, "beta": 91.53}, "sites": [["In", "2a", 0, 0, 0], ["V", "2b", 0, 0.3445, 0.5], ["V", "2b", 0, 0.6643, 0.5], ["O", "4c", 0.1394, 0.4908, 0.2685], ["O", "4c", 0.1798, 0.1744, 0.2826], ["O", "4c", 0.1848, 0.8215, 0.2751]], "relaxed_in": "r²SCAN+U (U = 1 eV on V)", "starting_structure": "a calculated one from the Alexandria database"}, "ground_state": {"method": "r²SCAN+U", "program": "dft", "energy_above_hull_meV_per_atom": 57, "magnetic_order": "ferromagnetic"}, "notes_on_the_results": {"notes": ["Every transition is moved up by 1.29 eV, which makes the least direct gap 1.99 eV, as in HSE06. That is also its band gap, to within 0.02 eV.", "The transition across r²SCAN+U's least direct gap, at a point near k = (0.6, 0, −0.25), is weak: its Kane energy 2|p|²/m is 0.09 eV, as a mean over polarisations. No transition at that point up to 3.0 eV higher has a mean Kane energy of 1 eV.", "The polarisations' onsets lie close together: their spread, from where one reaches 1 per μm to where all do, is 0.07 eV.", "Up to 9 eV, the mean ε₂, smoothed, has peaks of 3.5 at 2.3 eV, 8.1 at 4.5 eV and 7.4 at 7.9 eV.", "Light of 589 nm lies above the direct gap, so the index there is the real part of a complex one, which we haven't tested and which can change fast with the wavelength. The mean index doesn't rise from 656 nm to 486, where it is 2.83 and 2.82, so it has no Abbe number.", "Sunlight (AM1.5G) offers 15.2 mA/cm² above the band gap of 1.97 eV, of which a film 500 nm thick on a mirror, with no reflection at its front, absorbs 14.4. With only the radiative loss of a perfect absorber with that gap, a film's efficiency would be 22.1%. That is as uncertain as the absorption near the edge.", "The shift exceeds the gap that it corrects, so the strength of the absorption near the edge is uncertain. Where that absorption is strong, the index is uncertain too, even at long wavelengths. In a magnet one shift for all transitions is crude, and those within an ion's own shell, which colour many such crystals, are missing.", "The remaining notes are on the crystal's structure and ground state.", "The crystal's relaxation began in space group P-31m with 9 atoms in the primitive cell, and didn't keep that symmetry."]}, "run_times": {"this_property": ["HSE06 single point with band energies (9 atoms, 80 k-points, bands at 10 k-points, spin-polarised): 38 s on 16 vCPUs (AMD EPYC).", "r²SCAN+U single point with independent-particle optics, 2 runs (9 atoms, 8×8×8 k-mesh, spin-polarised): 45 s (1 k-point for the optics, 22 empty bands) and 3.2 min (34 empty bands) on 16 vCPUs (AMD EPYC).", "Together these used 73 vCPU-minutes."]}}